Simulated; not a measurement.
{"formula": "Ti2GaN", "space_group": "P6_3/mmc", "property": "the elastic constants, and the bulk, shear and Young's moduli", "method": {"name": "small strains, starting from the crystal as relaxed in AM05", "program": "VASP 6.6.1", "run_in": "AM05", "as_run": ["VASP strained the relaxed crystal, in AM05."], "in_general": "The cell is strained slightly along each independent direction, its atoms are relaxed, and the elastic constants are read from the stresses, in the ground state's own method and magnetic order. The moduli are Hill's means for a dense polycrystal at 0 K. They say how a perfect crystal gives at first, and nothing of when it yields or breaks. Our DFT code, VASP or ABINIT gives the forces and stresses, and our own scripts fit the constants to them. Outside our DFT code they also relax the atoms, and they correct VASP's stress for its cutoff."}, "notes": ["VASP strained the relaxed crystal, in AM05."], "values": {"bulk_modulus_in_GPa": 172, "shear_modulus_in_GPa": 119, "Young's_modulus_in_GPa": 291}, "structure": {"cell": {"a": 2.973, "c": 13.199}, "sites": [["Ti", "4f", "1/3", "2/3", 0.5864], ["Ga", "2c", "1/3", "2/3", 0.25], ["N", "2a", 0, 0, 0]], "relaxed_in": "AM05", "starting_structure": "a calculated one from the Materials Project"}, "notes_on_the_results": {"notes": ["Elastic constants in GPa (atoms relaxed under strains of about 2%, x along a and y in the plane of a and b): C₁₁ = 326, C₁₂ = 86.7, C₁₃ = 105, C₃₃ = 302, C₄₄ = 130.", "A polycrystal, by Hill's mean: bulk modulus 172 GPa, shear modulus 119 GPa, Young's modulus 291 GPa, Poisson's ratio 0.22."]}, "run_times": {"this_calculation": ["The learned potential PET-OMat, finite-difference Hessian to precondition DFT's relaxation, 4 runs (8 atoms): 10 to 12 s each on 4 vCPUs (Intel Xeon), summing to 43 s.", "VASP, AM05 relaxation in a fixed cell for the elastic constants, 4 runs (8 atoms, 3,174 k-points, 3 steps): 6.2 to 65 min each on 16 vCPUs, summing to 1.9 h.", "Together these used 30 vCPU-hours."]}}